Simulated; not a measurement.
{"formula": "YPdZn", "space_group": "Pnma", "property": "phonon-limited electrical resistivity", "method": {"name": "Harmonic phonons and their coupling to the electrons by linear response in r²SCAN, without spin–orbit coupling, and then the Boltzmann equation, whose result our own script scales to the converged plasma energy", "program": "dft", "known_error": "In our tests it gave 0.35 to 1.6 times the measured resistivities of 37 compounds, and typically 0.85 times."}, "notes": ["The mesh of phonons stands for a supercell 12 Å wide. The electrons' smearing of 0.4 eV, with which the phonons were calculated, can hide a weak charge-density wave. For the sums over the Fermi surface, the phonons and their coupling were interpolated onto a much denser mesh.", "The resistivity that is given without an axis is the inverse of the conductivity's mean over directions, the mean free path is a mean too, and the plasma energy a root mean square.", "The mean free path isn't scaled to the converged plasma energy, and its convergence with the mesh for the Fermi surface wasn't checked. With an eighth of the points on the mesh for the Fermi surface, the resistivity comes out within 1%, and the wire's differs by under 1%. The full mesh's density of states is within 3% of the converged one. The phonons' own mesh wasn't refined. At q = (0, 0, 0.5), q = (0, 0.5, 0.5), q = (0.5, 0, 0.5) and q = (0.5, 0.5, 0.5) in the reciprocal axes of the cell that is given, where a distortion would double the primitive cell, the phonons are merely interpolated, so an instability there could be missed.", "In our tests on 20 superconductors, λ in r²SCAN was typically 1.5 times the value inferred from experiment."], "structure": {"cell": {"a": 6.974, "b": 4.135, "c": 8.073}, "sites": [["Y", "4c", 0.0439, 0.25, 0.1908], ["Pd", "4c", 0.2552, 0.25, 0.8838], ["Zn", "4c", 0.1392, 0.25, 0.5656]], "relaxed_in": "r²SCAN", "starting_structure": "a calculated one from the Materials Project"}, "values": {"resistivity_300K_microohm_cm": 27, "resistivity_by_axis_300K_microohm_cm": {"a": 26, "b": 18, "c": 64}, "resistivity_rise_300K_percent_per_K": 0.35, "resistivity_77K_microohm_cm": 5.2, "resistivity_of_8nm_wire_along_best_of_three_axes_300K_microohm_cm": 25, "current_weighted_mean_free_path_300K_nm": 6.6, "drude_lifetime_300K_fs": 11, "electronic_thermal_conductivity_by_wiedemann_franz_300K_W_per_m_K": 27, "plasma_energy_eV": 4.1, "plasma_energy_by_axis_eV": {"a": 4.2, "b": 5.1, "c": 2.7}, "root_mean_square_fermi_speed_1e6_m_per_s": 0.51, "states_of_both_spins_at_fermi_level_per_eV_per_atom": 0.47, "electron_phonon_coupling_lambda": 0.38, "transport_electron_phonon_coupling": 0.39, "phonon_energy_below_which_half_of_the_transport_coupling_lies_meV": 12, "phonon_energy_below_which_half_of_the_resistivity_at_77K_lies_meV": 11}, "ground_state": {"method": "r²SCAN", "program": "dft", "energy_above_hull_meV_per_atom": 0, "magnetic_order": "none"}, "notes_on_the_results": {"notes": ["In μΩ cm, the resistivity is 1207 times the transport coupling, λ_tr, over the square of the plasma energy in eV, times 0.98 for how fully 300 K excites the phonons, and times 1.01 for the rest: the current favours the states that scatter least, and the bands change within kT of the Fermi level. The rise with temperature and the value at 77 K are by Ziman's formula, which at 77 K lay 10 to 80% above the full Boltzmann equation in our tests.", "The wire is a square one along b, the best of three directions at right angles, whose walls scatter every electron diffusely. Wires in other directions may differ: in our two tests on cubic metals, they gave up to 7% more in NiAl, and about twice as much in ReO₃."]}, "run_times": {"this_property": ["r²SCAN single point, 2 runs (12 atoms): 5 s (54 k-points) and 32 s (400 k-points) on 4 vCPUs.", "r²SCAN relaxation (12 atoms, 168 k-points, 2 steps): 13 s on 4 vCPUs (AMD EPYC 9R45).", "r²SCAN DFPT electron–phonon coupling with its ground state, Boltzmann resistivity and Eliashberg equations (12 atoms, 216 k-points, 8-point q-mesh, 4,096-point fine k- and q-mesh): 2.0 h on 60 vCPUs (Intel Xeon).", "Together these used 118 vCPU-hours."]}}